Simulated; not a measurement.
{"formula": "Sr2CaUAs4", "space_group": "P2/m", "property": "band gap", "method": {"name": "HSE06, without phonons or spin–orbit coupling", "program": "dft", "known_error": "In our tests HSE06 closed several narrow gaps, of up to 0.3 eV, and an optical one of 0.75 eV. A zero can also be false where the real crystal has a lower symmetry."}, "notes": ["The run keeps the crystal's symmetry, so it could miss a gap that needs orbitals or charges to order.", "The remaining notes are on the crystal's structure and ground state.", "A partly filled 5f shell has several states in r²SCAN, and a calculation can end in one that is up to 0.1 eV per atom above the lowest, with another gap and another ranking of the magnetic orders. In our tests, r²SCAN's volumes for metals with moments on uranium ran from 4% too small to 7% too large.", "DFT can miss strong correlation in the 5f bands of uranium, so the real states at the Fermi level may be quite different.", "r²SCAN+rVV10 can give a metal moments that are too large, or that the real one lacks, and can choose the wrong order."], "caution": "The crystal's structure or ground state is in some doubt; see the notes after the results.", "values": {"band_gap_eV": 0.0, "sizes_of_the_largest_moments_within_atomic_spheres_μB": {"U": 1.3, "As": 0.17}}, "structure": {"cell": {"a": 7.292, "b": 4.318, "c": 7.428, "beta": 109.48}, "sites": [["Sr", "1a", 0, 0, 0], ["Sr", "1e", 0.5, 0.5, 0], ["Ca", "1f", 0, 0.5, 0.5], ["U", "1g", 0.5, 0, 0.5], ["As", "2m", 0.2646, 0, 0.7187], ["As", "2n", 0.2791, 0.5, 0.2868]], "relaxed_in": "r²SCAN+rVV10", "starting_structure": "a calculated one from the Alexandria database"}, "ground_state": {"method": "r²SCAN+rVV10", "program": "dft", "energy_above_hull_meV_per_atom": 91, "band_gap_eV": 0.0, "band_gap_with_spin_orbit_eV": 0.0, "magnetic_order": "antiferromagnetic"}, "notes_on_the_results": {"notes": ["The remaining notes are on the crystal's structure and ground state.", "The ground state's moments on uranium are the spins alone, without the orbital moments that spin–orbit coupling brings. The real moments on uranium, and their order, may be quite different, and in many such metals they vanish.", "Spin–orbit coupling takes the ground state's largest spin moment from 0.79 to 0.42 μB."]}, "run_times": {"this_property": ["HSE06 single point with band energies (16 atoms, 40 k-points, bands at 4 k-points, spin-polarised): 27 min on 32 vCPUs (Intel Xeon).", "PBEsol+U single point, 3 runs (16 atoms, 6 k-points, spin-polarised): 20 to 80 s each on 4 vCPUs (Intel Xeon), summing to 2.1 min.", "PBEsol+U search for the lowest filling of the orbitals (16 atoms, 6 k-points, spin-polarised, light settings): 37 s on 4 vCPUs (Intel Xeon).", "HSE06 single point (16 atoms, 40 k-points, spin-polarised): 12 min on 32 vCPUs (Intel Xeon).", "Together these used 21 vCPU-hours."]}}